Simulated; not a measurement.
{"formula": "Pt6InBi", "space_group": "P4/mmm", "property": "plasma frequency and Fermi velocity", "method": {"name": "r²SCAN", "program": "The DFT code and BoltzTraP2 26.3.1", "known_error": "In our tests on 28 metals, its plasma frequencies missed the measured ones by 13% in the median and were mostly too high, most of all in the magnets Fe and FeSn, at 1.7 and 2.6 times the measured."}, "notes": ["BoltzTraP2 interpolated the bands from 369 irreducible k-points. The sums over the Fermi surface are at 300 K, without spin–orbit coupling. The plasma frequency is Drude's, unscreened. All electrons are taken to have one mean free path λ, which isn't calculated. Correlations that make electrons heavier are left out."], "values": {"plasma_frequency_eV": 2.22, "rms_fermi_velocity_1e5_m_per_s": 2.96, "resistivity_times_mean_free_path_1e-16_ohm_m2": 31.4, "lowest_plasma_frequency_eV": 2.14, "highest_plasma_frequency_eV": 2.25, "resistivity_times_mean_free_path_along_best_axis_1e-16_ohm_m2": 30.9, "resistivity_times_mean_free_path_along_worst_axis_1e-16_ohm_m2": 32.6}, "structure": {"cell": {"a": 4.065, "c": 8.162}, "sites": [["Pt", "1a", 0, 0, 0], ["Pt", "1b", 0, 0, 0.5], ["Pt", "4i", 0, 0.5, 0.2415], ["In", "1c", 0.5, 0.5, 0], ["Bi", "1d", 0.5, 0.5, 0.5]], "relaxed_in": "r²SCAN", "starting_structure": "a calculated one from the Alexandria database"}, "ground_state": {"method": "r²SCAN", "program": "dft", "energy_above_hull_meV_per_atom": 44, "magnetic_order": "none"}, "notes_on_the_results": {"notes": ["The plasma frequency is 2.25 eV in the ab plane and 2.14 along c, with a root mean square of 2.22. On their own k-mesh, these sums have 0.36 states per eV and atom at the Fermi level.", "The resistivity times λ is 30.9 × 10⁻¹⁶ Ω m² in the ab plane and 32.6 along c, with a harmonic mean of 31.4."]}, "run_times": {"this_property": ["r²SCAN single point with band energies, 2 runs (8 atoms, 384 k-points): 18 s (bands at 65 k-points) and 20 s (bands at 160 k-points) on 4 vCPUs (AMD EPYC).", "r²SCAN single point with band energies, 3 runs (8 atoms, 384 k-points): from 10 s (bands at 369 k-points) to 15 s (bands at 320 k-points) on 16 vCPUs (AMD EPYC), summing to 38 s.", "BoltzTraP2, band interpolation and Boltzmann transport, 3 runs (8 atoms, 6 bands): from 4 s (65 irreducible k-points) to 4 s (369 irreducible k-points) on 4 vCPUs (AMD EPYC), summing to 12 s.", "Together these used 13 vCPU-minutes."]}}